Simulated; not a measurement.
{"formula": "RbK2Mn2F7", "space_group": "I4/mmm", "property": "magnetic ground state among collinear orders", "method": {"name": "r²SCAN+U (U = 1.7 eV on Mn)", "program": "dft", "known_error": "On oxides and halides with a U in our tests, it told rightly whether a magnet has a net moment or is an antiferromagnet in 158 of 184, missed measured ordered moments by 0.3 μB on average, and gave an order to 10 of 11 that really have none. Its competing phases and elements may have used one too. Put on one zero, their energies agreed within 0.13 meV per atom in nine of ten, but about one magnetic run in fifty ended in another state."}, "notes": ["The moments are spins alone, and a site's is that within a sphere whose radius is about 0.4 of its atom's shortest bond.", "A label such as F2 counts that element's sites, in the structure's order.", "In our tests on five chlorides and bromides, the gap in r²SCAN with a U was up to 1.5 eV too narrow. We have tested no fluoride, whose gap may be several eV too narrow."], "caution": "Some of these results are doubtful; see the notes after them.", "structure": {"cell": {"a": 4.213, "c": 21.635}, "sites": [["Rb", "2a", 0, 0, 0], ["K", "4e", 0, 0, 0.1855], ["Mn", "4e", 0, 0, 0.4008], ["F", "2b", 0, 0, 0.5], ["F", "4e", 0, 0, 0.3044], ["F", "8g", 0, 0.5, 0.0986]], "relaxed_in": "r²SCAN+U (U = 1.7 eV on Mn)", "starting_structure": "a calculated one from the Materials Project"}, "values": {"magnetic_order": "antiferromagnetic", "kind_of_order_is_decided_in_this_method": true, "net_moment_μB_per_formula_unit": 0.0, "site_moments_μB": {"Mn": [4.22, -4.22], "F2": [0.03, -0.03]}, "list_of_orders": [{"order": "the ground state's order (spins opposed in all of the Mn–Mn pairs at 4.21 Å, all at 4.29 Å and half at 7.17 Å)", "energy_meV_per_magnetic_atom": -26}, {"order": "spins opposed in all of the Mn–Mn pairs at 4.21 Å, none at 4.29 Å and half at 7.17 Å", "energy_meV_per_magnetic_atom": -22}, {"order": "spins opposed in half of the Mn–Mn pairs at 4.21 Å, all at 4.29 Å and half at 7.17 Å", "energy_meV_per_magnetic_atom": -15.6}, {"order": "spins opposed in half of the Mn–Mn pairs at 4.21 Å, none at 4.29 Å and half at 7.17 Å", "energy_meV_per_magnetic_atom": -11.4}, {"order": "parallel spins", "energy_meV_per_magnetic_atom": 0}]}, "ground_state": {"method": "r²SCAN+U", "program": "dft", "energy_above_hull_meV_per_atom": 0}, "notes_on_the_results": {"notes": ["By their coarse meshes of k-points, the list's energies can be several meV off.", "Spins are opposed in all of the Mn–Mn pairs at 4.21 Å and in all at 4.29 Å. The pairs that F bridges at over 140° are Mn–F–Mn at 4.21 Å (179°) and 4.29 Å (180°), all opposed.", "This is the lowest state found from eight collinear starts. The list's distances and energies, per Mn, are from rougher runs with fewer k-points, on the structure relaxed from parallel spins. With the full k-points, and relaxed only where that promised a gain, this state lies 26 meV per Mn below parallel spins. Relaxing this order promised next to no gain, so its structure is the one to which the parallel start relaxed. The list leaves out further states, from −4.5 up."]}}